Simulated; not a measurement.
{"formula": "TiSe2", "space_group": "P-3m1", "property": "relaxed structure and ground state", "method": {"name": "revPBE", "program": "dft", "in_general": "The crystal is relaxed with density functional theory in a plane-wave PAW code, using revPBE, a GGA functional, with spin. DFT starts from a learned potential's guess (PET-MAD or PET-OMat) where that lies near the starting structure, and from the starting structure too where the guess goes far. A few collinear magnetic orders are tried wherever a moment survives, and the relaxation keeps the starting symmetry unless such an order lowers it. All this is at 0 K, for perfectly ordered crystals, without zero-point energy, spin–orbit coupling, a Hubbard U or long-range dispersion forces."}, "caution": "Some of these results are doubtful; see the notes after them.", "values": {"volume_Å3_per_atom": 33.52, "density_g_per_cm3": 3.4, "formation_energy_eV_per_atom": -1.091, "band_gap_eV": 0.0, "magnetic_order": "none"}, "structure": {"cell": {"a": 3.574, "c": 9.089}, "sites": [["Ti", "1a", 0, 0, 0], ["Se", "2d", "1/3", "2/3", 0.1703]], "relaxed_in": "revPBE", "starting_structure": "a measured one from the Crystallography Open Database", "before_relaxation": {"space_group": "P-3m1", "cell": {"a": 3.548, "c": 5.998}, "sites": [["Ti", "1a", 0, 0, 0], ["Se", "2d", "1/3", "2/3", 0.25]]}}, "measured": ["The calculation began from the structure of COD 1537860 (Angewandte Chemie (German Edition) 60, 68, 1948)."], "notes_on_the_results": {"notes": ["Relaxed TiSe₂: space group P-3m1, 3 atoms in the primitive cell, 33.52 Å³ per atom, 3.40 g/cm³", "Neighbours: Ti has 6 Se at 2.58 Å [TiSe₆ octahedron]. Se has 3 Ti at 2.58 Å. The shortest Ti–Ti distance is 3.57 Å.", "The strongest bonds, judged by their lengths, form layers, and the shortest contact between those is Se–Se at 6.34 Å.", "DFT ends in this structure from a learned potential's guess, which lay near the starting structure.", "Formation energy: −1.091 eV per atom, from hcp Ti (space group P6_3/mmc) and trigonal Se (space group P3_121).", "Magnetism: no moments. No lower state came from starting with parallel spins.", "Band gap (revPBE): none, as the valence and conduction bands overlap, by at least 0.38 eV. The density of states at the Fermi level, averaged over about 0.1 eV, is 0.30 per eV per atom."], "on_the_method": {"caveats": ["Its layers, chains or molecules are all but unbound in this functional, so its volume probably depends on where the relaxation stopped."]}}, "run_times": {"this_calculation": ["revPBE single point, 4 runs (3 atoms): from 2 s (196 k-points, spin-polarised) to 8 s (400 k-points, spin-polarised, light settings) on 4 vCPUs (AMD EPYC), summing to 17 s.", "revPBE relaxation, 2 runs (3 atoms): 6 s (432 k-points, 2 steps) and 61 s (648 k-points, 24 steps) on 4 vCPUs (AMD EPYC).", "revPBE relaxation (3 atoms, 2,888 k-points, 4 steps): 10 s on 16 vCPUs (AMD EPYC).", "revPBE single point with band energies, 3 runs (3 atoms, 605 k-points): from 3 s (bands at 8 k-points) to 14 s (bands at 846 k-points) on 4 vCPUs (AMD EPYC), summing to 24 s.", "Together these used 9.9 vCPU-minutes."]}}